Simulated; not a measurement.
{"material": "amorphous SiO₂/largely crystalline HfO₂ with an oxide layer of 50% Gd and 50% P", "family": "dipole layers between amorphous silica and largely crystalline hafnia", "design": {"dopant": "P", "codopant": "Gd", "share": 50}, "added_cations_1e14_per_cm2": {"Gd": 3.63, "P": 3.63}, "method": "Learned potentials made this structure. NEP89 quenched the two films, and PET-MAD relaxed them, and then, with every mass set to 25 u, melted the middle of the stack at 5000 K, held it at 3200 K for 4.5 ps, cooled it to 1400 K in 9 ps and then to 100 K, and relaxed it. r²SCAN in VASP at 420 eV (PAW, Γ point, dipole correction) then relaxed it for up to 12 steps, towards 0.12 eV/Å. Atoms tagged 0 stayed where the potentials put them, and those tagged 2 moved as one body. A threshold shift is the vacuum step of a blank, which is the same stack with a layer of HfO₂, less this stack's. The learned potential is poor for open 4f shells, so it melted Y in place of Gd, and only the DFT relaxation tells the two apart. There Gd is trivalent, with its 4f electrons held in the core, so their levels are left out of the gap. In trials with P alone, no chain of bonds joined the silica to the hafnia in 3 of 16 cells. The shift of such a cell is that of two separate faces with the oxide between them, and not of a bonded gate stack. Our DFT code has no PAW file of Eu, Gd or Yb with 4f in the core, so VASP calculated these cells. The undoped ones are our DFT code's.", "check_against_measurements": "This method missed its check: for six elements, differences between mean shifts were 0.32 V off, where 0.25 was allowed and predicting no change gives 0.44. That supports a large change's direction, and not its size. The other quantities are unchecked. Measured with Gd alone, in other stacks: about −0.35 V from a cap of unknown dose, though +0.11 V without the gate's silicon overlayer (Caraveo-Frescas et al., Applied Physics Letters, 2012). No measured shift was compared for P.", "limits": "There is no silicon channel, gate metal or fixed charge, and the layer was put at the interface by hand. The potentials have no explicit long-range electrostatics. PET-MAD's energies favour large dipoles more than r²SCAN's do, so it probably exaggerates differences between layers. The slab's free faces can set its gap. The melt's height is fixed by an assumed volume for each oxide, which the added thickness mostly repeats.", "note": "This is one small glass. Its step scatters from glass to glass by 0.6 to 1.2 V, depending on the layer, so only the mean of many is a prediction. A state's shares are of its weight inside VASP's PAW spheres, and another division would give other shares.", "zero_of_the_shifts": "The blank only adds HfO₂ to HfO₂, which should shift nothing, yet its vacuum step lies 0.26 ± 0.05 V from that of the stack with no layer, for an unknown cause. So the zero of these shifts is unsure by about that much, and those from the blank were mostly more negative than the measured ones.", "threshold_shift_of_all_cells_V": {"mean": -0.364, "standard_error": 0.089, "cells": 127, "mean_from_the_stack_with_no_layer": -0.092}, "r2SCAN": {"vacuum_step_hafnia_less_silica_eV": -2.256, "slab_gap_eV": 3.692, "highest_filled_state_shares": {"Si": 0.01, "O": 0.97, "Hf": 0.0, "P": 0.0, "Gd": 0.02}, "lowest_empty_state_shares": {"Si": 0.0, "O": 0.14, "Hf": 0.86, "P": 0.0, "Gd": 0.0}, "threshold_shift_V": 0.404, "largest_force_left_eV_per_angstrom": 0.297, "dopants": {"Gd": {"effective_coordination_number": 4.49, "oxygen_bond_angstrom": 2.273, "share_of_its_oxygens_on_Si": 0.33, "share_of_its_oxygens_on_Hf": 0.39}, "P": {"effective_coordination_number": 3.95, "oxygen_bond_angstrom": 1.534, "share_of_its_oxygens_on_Si": 0.12, "share_of_its_oxygens_on_Hf": 0.5}}, "Si_O_Si_bridges": 44, "oxygens_on_one_Si": 8, "O_O_bonds": 0}, "structure_from_the_learned_potentials": {"cell_angstrom": [10.5, 10.5, 30.0], "elements": "Si Si Si O O O O O Si O O O O O O O O O Si O Si O O O Si O O O O O Si O Si O O Si Si O Si Si Si O O O Si O O O Si O O Si O Si Si O O O O O O O O Si O O O Si Si O Si Si Hf O O Hf Hf O Hf O O O O O O Hf O Hf O Hf Hf O O Hf Hf O O O O Hf O O Hf O O O O Hf Hf Hf O Hf O O O O O Hf O O O O O Hf O Hf Hf O Hf O O O Hf O Hf O O O O O Hf O O O O P O O P O O O O O Gd Gd O O O O O O P Gd Gd O O P", "tags": "101000110010010110110100101010110101100011110110011011010001100101011000122122212221121222221212122211121121112211112121112121221111222221211121111111111111111111111111", "positions_angstrom": [[6.136, 7.828, 11.4], [5.356, 6.507, 5.989], [5.503, 1.624, 9.344], [4.18, 5.397, 5.828], [1.628, 4.806, 5.756], [1.114, 8.47, 7.923], [4.686, 2.293, 10.595], [5.663, 4.054, 12.151], [8.049, 5.33, 6.2], [6.78, 2.412, 8.653], [9.605, 1.519, 10.334], [6.089, 2.103, 6.136], [2.906, 4.525, 8.052], [9.642, 3.928, 14.39], [0.042, 10.028, 6.124], [8.602, 3.784, 19.447], [5.27, 6.686, 12.15], [6.75, 5.894, 5.395], [2.926, 5.587, 9.274], [7.678, 7.646, 11.607], [1.043, 8.726, 6.33], [5.565, 7.942, 9.876], [2.514, 9.02, 5.771], [9.442, 9.755, 8.457], [0.537, 1.786, 9.591], [4.476, 9.098, 7.675], [5.692, 9.268, 12.134], [7.927, 3.803, 6.709], [2.581, 9.844, 12.338], [8.487, 1.21, 6.906], [0.377, 4.612, 10.454], [1.657, 0.921, 10.376], [0.017, 8.71, 9.08], [0.267, 4.333, 12.024], [3.513, 2.834, 6.115], [8.726, 2.59, 14.28], [9.276, 0.988, 11.818], [0.571, 7.324, 5.67], [4.574, 1.642, 6.488], [4.758, 7.742, 8.509], [5.074, 2.518, 12.206], [0.049, 0.128, 12.382], [6.18, 0.292, 10.01], [6.186, 1.356, 12.452], [0.358, 5.767, 6.109], [0.951, 3.309, 9.709], [0.72, 9.031, 10.497], [5.62, 6.753, 7.571], [9.351, 6.058, 8.635], [1.544, 5.71, 10.119], [9.398, 4.961, 9.831], [4.083, 9.208, 6.094], [4.133, 5.158, 10.273], [10.442, 4.991, 13.478], [9.804, 0.37, 7.328], [9.61, 7.435, 9.392], [4.896, 7.964, 5.369], [0.142, 5.61, 7.73], [4.504, 1.344, 8.093], [8.12, 10.323, 11.812], [8.791, 2.216, 12.7], [0.369, 1.413, 8.033], [4.37, 0.25, 5.67], [4.659, 5.26, 11.787], [9.456, 5.36, 5.374], [3.333, 5.092, 12.732], [3.315, 7.041, 8.675], [1.359, 10.216, 11.427], [6.508, 0.056, 11.578], [8.207, 6.273, 7.521], [3.06, 4.377, 6.428], [7.349, 2.369, 7.117], [6.014, 7.638, 18.93], [9.837, 5.28, 24.574], [6.34, 8.086, 24.63], [8.236, 10.415, 20.418], [1.09, 9.238, 24.199], [9.839, 0.029, 24.576], [8.088, 3.987, 24.203], [3.692, 5.112, 15.245], [1.089, 7.768, 22.808], [1.087, 5.243, 22.616], [2.838, 5.28, 24.57], [9.761, 5.326, 17.87], [9.529, 2.815, 17.38], [2.839, 1.404, 23.1], [2.893, 3.437, 17.31], [8.091, 9.236, 24.203], [6.336, 2.837, 24.631], [6.338, 1.4, 23.105], [1.088, 3.988, 24.198], [8.086, 2.516, 22.817], [6.433, 3.99, 20.647], [2.84, 6.654, 23.1], [7.91, 5.379, 20.548], [4.597, 10.493, 22.618], [6.44, 9.159, 20.256], [2.84, 8.09, 24.626], [4.594, 5.244, 22.618], [4.589, 3.987, 24.201], [4.576, 3.461, 19.234], [2.948, 6.376, 21.057], [1.192, 10.381, 20.469], [8.089, 7.767, 22.814], [7.97, 6.842, 19.125], [7.54, 8.508, 14.743], [8.088, 5.24, 22.62], [3.366, 10.272, 17.498], [9.959, 7.312, 18.779], [2.778, 2.53, 19.12], [4.591, 7.768, 22.812], [9.836, 1.401, 23.103], [2.775, 9.231, 20.593], [2.705, 3.941, 20.584], [9.864, 6.181, 20.846], [4.619, 6.14, 18.731], [8.088, 10.491, 22.621], [6.277, 2.406, 19.327], [6.338, 5.278, 24.577], [4.492, 8.981, 18.565], [6.175, 6.492, 20.912], [1.834, 0.626, 18.583], [1.087, 10.493, 22.616], [7.934, 1.57, 16.672], [9.842, 8.089, 24.626], [4.564, 10.155, 20.474], [4.592, 9.238, 24.201], [1.086, 2.516, 22.809], [1.304, 5.348, 20.554], [6.275, 2.599, 17.315], [6.324, 1.12, 20.957], [5.133, 8.847, 15.456], [6.34, 6.651, 23.104], [4.589, 2.518, 22.811], [9.838, 6.652, 23.102], [6.339, 0.028, 24.579], [2.84, 0.03, 24.569], [9.862, 9.093, 19.904], [2.837, 2.84, 24.624], [9.876, 1.002, 20.976], [4.559, 5.048, 20.51], [2.724, 1.271, 20.959], [9.839, 2.839, 24.628], [1.325, 6.548, 18.95], [0.332, 8.596, 14.684], [0.886, 8.222, 16.025], [7.842, 0.986, 18.795], [6.935, 10.359, 16.322], [2.865, 5.711, 14.074], [0.624, 3.698, 19.189], [1.433, 6.819, 16.22], [3.865, 0.79, 15.937], [4.135, 2.416, 13.497], [9.721, 6.374, 13.335], [9.034, 8.318, 13.168], [3.424, 9.364, 14.203], [1.433, 5.15, 14.213], [2.158, 9.169, 16.241], [6.787, 8.006, 17.106], [9.263, 1.342, 15.17], [7.25, 2.75, 14.99], [10.369, 8.466, 17.178], [9.77, 3.896, 18.395], [2.837, 5.624, 17.337], [4.641, 2.798, 15.6], [2.993, 7.21, 14.006], [4.44, 1.03, 18.935], [6.608, 8.921, 15.862]]}, "structure_after_r2SCAN": {"cell_angstrom": [10.5, 10.5, 30.0], "elements": "Si Si Si O O O O O Si O O O O O O O O O Si O Si O O O Si O O O O O Si O Si O O Si Si O Si Si Si O O O Si O O O Si O O Si O Si Si O O O O O O O O Si O O O Si Si O Si Si Hf O O Hf Hf O Hf O O O O O O Hf O Hf O Hf Hf O O Hf Hf O O O O Hf O O Hf O O O O Hf Hf Hf O Hf O O O O O Hf O O O O O Hf O Hf Hf O Hf O O O Hf O Hf O O O O O Hf O O O O P O O P O O O O O Gd Gd O O O O O O P Gd Gd O O P", "tags": "101000110010010110110100101010110101100011110110011011010001100101011000122122212221121222221212122211121121112211112121112121221111222221211121111111111111111111111111", "positions_angstrom": [[6.169, 7.804, 11.384], [5.356, 6.507, 5.989], [5.506, 1.62, 9.333], [4.18, 5.397, 5.828], [1.628, 4.806, 5.756], [1.114, 8.47, 7.923], [4.676, 2.276, 10.582], [5.665, 4.029, 12.136], [8.049, 5.33, 6.2], [6.78, 2.412, 8.653], [9.63, 1.565, 10.327], [6.089, 2.103, 6.136], [2.906, 4.525, 8.052], [9.497, 4.029, 14.344], [0.042, 10.028, 6.124], [8.214, 3.911, 19.311], [5.295, 6.665, 12.138], [6.75, 5.894, 5.395], [2.928, 5.587, 9.27], [7.716, 7.582, 11.598], [1.043, 8.726, 6.33], [5.586, 7.917, 9.865], [2.514, 9.02, 5.771], [9.442, 9.755, 8.457], [0.563, 1.803, 9.576], [4.476, 9.098, 7.675], [5.765, 9.243, 12.086], [7.927, 3.803, 6.709], [2.575, 9.78, 12.29], [8.487, 1.21, 6.906], [0.384, 4.615, 10.443], [1.677, 0.916, 10.35], [0.017, 8.71, 9.08], [0.23, 4.334, 12.01], [3.513, 2.834, 6.115], [8.633, 2.653, 14.251], [9.284, 1.032, 11.802], [0.571, 7.324, 5.67], [4.574, 1.642, 6.488], [4.758, 7.742, 8.509], [5.075, 2.493, 12.182], [0.071, 0.192, 12.375], [6.189, 0.289, 9.984], [6.197, 1.344, 12.423], [0.358, 5.767, 6.109], [0.986, 3.322, 9.703], [0.67, 9.041, 10.518], [5.62, 6.753, 7.571], [9.351, 6.058, 8.635], [1.547, 5.722, 10.128], [9.403, 4.953, 9.822], [4.083, 9.208, 6.094], [4.143, 5.149, 10.255], [10.449, 4.997, 13.467], [9.804, 0.37, 7.328], [9.617, 7.431, 9.392], [4.896, 7.964, 5.369], [0.142, 5.61, 7.73], [4.504, 1.344, 8.093], [8.151, 10.347, 11.766], [8.756, 2.24, 12.686], [0.369, 1.413, 8.033], [4.37, 0.25, 5.67], [4.681, 5.247, 11.761], [9.456, 5.36, 5.374], [3.337, 5.078, 12.689], [3.315, 7.041, 8.675], [1.358, 10.228, 11.406], [6.528, 0.048, 11.545], [8.207, 6.273, 7.521], [3.06, 4.377, 6.428], [7.349, 2.369, 7.117], [5.812, 7.746, 18.784], [9.609, 5.422, 24.458], [6.112, 8.229, 24.513], [8.057, 10.499, 20.315], [0.862, 9.38, 24.082], [9.611, 0.172, 24.459], [7.86, 4.129, 24.087], [3.669, 5.022, 15.216], [0.861, 7.91, 22.692], [0.859, 5.386, 22.5], [2.61, 5.422, 24.454], [9.433, 5.47, 17.826], [9.285, 2.957, 17.316], [2.611, 1.546, 22.984], [2.713, 3.501, 17.285], [7.863, 9.379, 24.087], [6.108, 2.979, 24.514], [6.11, 1.543, 22.989], [0.86, 4.13, 24.082], [7.858, 2.658, 22.7], [6.227, 4.195, 20.658], [2.612, 6.796, 22.984], [7.679, 5.572, 20.455], [4.369, 10.635, 22.501], [6.301, 9.28, 20.13], [2.612, 8.232, 24.509], [4.366, 5.386, 22.502], [4.361, 4.13, 24.084], [4.478, 3.466, 19.267], [2.721, 6.533, 20.958], [0.968, 10.581, 20.366], [7.861, 7.909, 22.698], [7.745, 7.021, 19.031], [7.622, 8.54, 14.725], [7.86, 5.383, 22.504], [3.038, 10.294, 17.591], [9.713, 7.447, 18.658], [2.649, 2.608, 19.057], [4.363, 7.91, 22.696], [9.608, 1.544, 22.986], [2.599, 9.488, 20.366], [2.498, 4.184, 20.305], [9.625, 6.354, 20.752], [4.459, 6.206, 18.626], [7.86, 10.634, 22.504], [6.296, 2.641, 19.287], [6.11, 5.42, 24.461], [4.349, 9.078, 18.508], [5.955, 6.662, 20.817], [1.515, 0.817, 18.512], [0.859, 10.635, 22.5], [7.776, 1.607, 16.595], [9.614, 8.232, 24.51], [4.475, 10.272, 20.358], [4.364, 9.38, 24.084], [0.858, 2.659, 22.692], [1.066, 5.533, 20.437], [6.129, 2.657, 17.279], [6.106, 1.278, 20.834], [5.131, 8.891, 15.062], [6.112, 6.794, 22.988], [4.361, 2.66, 22.694], [9.61, 6.795, 22.985], [6.111, 0.17, 24.462], [2.612, 0.172, 24.452], [9.646, 9.24, 19.768], [2.609, 2.982, 24.508], [9.643, 1.144, 20.891], [4.358, 5.169, 20.404], [2.394, 1.511, 20.89], [9.611, 2.982, 24.511], [1.063, 6.714, 18.84], [0.559, 8.784, 14.635], [0.749, 8.165, 15.999], [7.695, 1.076, 18.711], [6.778, 10.414, 16.172], [2.84, 5.603, 14.042], [0.254, 3.884, 19.198], [1.011, 6.68, 16.093], [3.553, 0.661, 15.955], [4.118, 2.386, 13.462], [9.96, 6.488, 13.354], [9.08, 8.377, 13.089], [3.149, 9.338, 14.275], [1.458, 4.932, 14.196], [2.082, 8.846, 16.535], [6.511, 8.072, 16.94], [9.164, 1.421, 15.174], [7.14, 2.784, 14.937], [10.092, 8.501, 16.985], [9.472, 4.038, 18.325], [2.633, 5.675, 17.225], [4.452, 2.724, 15.596], [2.875, 7.102, 14.079], [4.137, 1.077, 18.857], [6.518, 8.975, 15.665]]}, "run_times": ["melt and quench of 2 cells with the learned potential PET-MAD, 64 runs (168 atoms): 2,026 to 5,715 s each on 4 vCPUs (AMD EPYC, Intel Xeon).", "r²SCAN relaxation in VASP, 127 runs (168 atoms): 1,042 to 12,945 s each on 16 vCPUs (AMD EPYC, Intel Xeon).", "HSE06 single point in VASP, 4 runs (168 atoms): 2,112 to 3,821 s each on 16 vCPUs (AMD EPYC)."]}